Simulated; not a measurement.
{"material": "amorphous SiO₂/largely crystalline HfO₂ with an oxide layer of 75% P and 25% Y", "family": "dipole layers between amorphous silica and largely crystalline hafnia", "design": {"dopant": "P", "codopant": "Y", "share": 25}, "added_cations_1e14_per_cm2": {"P": 5.44, "Y": 1.81}, "method": "Learned potentials made this structure. NEP89 quenched the two films, and PET-MAD relaxed them, and then, with every mass set to 25 u, melted the middle of the stack at 5000 K, held it at 3200 K for 4.5 ps, cooled it to 1400 K in 9 ps and then to 100 K, and relaxed it. r²SCAN at 500 eV (PAW, Γ point, dipole correction) then relaxed it for up to 12 steps, towards 0.12 eV/Å. Atoms tagged 0 stayed where the potentials put them, and those tagged 2 moved as one body. The undoped stacks' and crystalline oxides' values were calculated beforehand in the DFT code, with the same PAW files. A threshold shift is the vacuum step of a blank, which is the same stack with a layer of HfO₂, less this stack's. Each film's order is measured by the strongest Bragg peak of its outermost 12 cations, which is 1 in a perfect crystal. With only that many atoms, even a glass has a sizeable peak by chance. They are mostly atoms that are held during the melt, so either film can be less ordered nearer the layer. A cell counts only if a chain of bonds to oxygen joins the silica to the hafnia. By our own rule, a bond is within 1.25 times the sum of two covalent radii, or 3.1 Å for Ag, Cd, Hg, Tl, Pb, Bi and Po. This test wasn't applied to the blank's cells, or to those of the check against measurements. In trials with P alone, no chain of bonds joined the silica to the hafnia in 3 of 16 cells. The shift of such a cell is that of two separate faces with the oxide between them, and not of a bonded gate stack.", "check_against_measurements": "This method missed its check: for six elements, differences between mean shifts were 0.32 V off, where 0.25 was allowed and predicting no change gives 0.44. That supports a large change's direction, and not its size. The other quantities are unchecked. No measured shift was compared for P. Measured with Y alone, in other stacks: −0.14 V for 0.1 nm of its oxide, and −0.22 V for 0.7 nm (Zheng et al., IEEE Transactions on Electron Devices, 2022).", "limits": "There is no silicon channel, gate metal or fixed charge, and the layer was put at the interface by hand. The potentials have no explicit long-range electrostatics. PET-MAD's energies favour large dipoles more than r²SCAN's do, so it probably exaggerates differences between layers. The slab's free faces can set its gap. The melt's height is fixed by an assumed volume for each oxide, which the added thickness mostly repeats.", "zero_of_the_shifts": "The blank only adds HfO₂ to HfO₂, which should shift nothing, yet its vacuum step lies 0.26 ± 0.05 V from that of the stack with no layer, for an unknown cause. So the zero of these shifts is unsure by about that much, and those from the blank were mostly more negative than the measured ones.", "threshold_shift_of_all_cells_V": {"mean": -0.42, "standard_error": 0.111, "cells": 114, "mean_from_the_stack_with_no_layer": -0.139}, "r2SCAN": {"vacuum_step_hafnia_less_silica_eV": -2.808, "slab_gap_eV": 2.834, "highest_filled_state_shares": {"Si": 0.01, "O": 0.93, "Hf": 0.0, "Y": 0.01, "P": 0.05}, "lowest_empty_state_shares": {"Si": 0.0, "O": 0.39, "Hf": 0.6, "Y": 0.0, "P": 0.0}, "threshold_shift_V": 0.406, "largest_force_left_eV_per_angstrom": 0.113, "dopants": {"P": {"effective_coordination_number": 3.87, "oxygen_bond_angstrom": 1.533, "share_of_its_oxygens_on_Si": 0.27, "share_of_its_oxygens_on_Hf": 0.41}, "Y": {"effective_coordination_number": 4.28, "oxygen_bond_angstrom": 2.198, "share_of_its_oxygens_on_Si": 0.2, "share_of_its_oxygens_on_Hf": 0.5}}, "strongest_Bragg_peak_of_the_outermost": {"Hf": 1.0, "Si": 0.6}, "fewest_bonds_to_cut_to_part_the_films": 4, "Si_O_Si_bridges": 44, "oxygens_on_one_Si": 8, "O_O_bonds": 0}, "structure_from_the_learned_potentials": {"cell_angstrom": [10.5, 10.5, 30.0], "elements": "Si O O O O O Si Si Si O O Si O O O O Si O Si O O Si Si O O O Si O O Si O O Si Si O Si O Si O O Si Si Si O O O O O Si O O O O O O O O O Si O O O Si O Si O Si O O O Si O Hf Hf Hf O O O O O O O O O O O O Hf Hf Hf O O Hf Hf Hf O Hf Hf O Hf Hf O O O O O Hf O O O Hf Hf O Hf O O O Hf O Hf O O O O O O O O Hf O O O O O O Hf Hf Hf O Hf O O O O Y O O O O O O O P Y P O P P O P O O O O P O O O O O", "tags": "11100010111010010101100000010100011110001100100101010010101101101001010122221122211221111112112221212121112211112111221221111222221221212221112211111111111111111111111111", "positions_angstrom": [[9.667, 5.049, 11.299], [9.052, 5.083, 9.808], [5.477, 9.582, 10.135], [1.648, 9.165, 5.584], [3.771, 7.743, 5.206], [7.476, 1.032, 5.847], [3.302, 2.117, 12.232], [8.667, 5.42, 8.26], [8.712, 3.376, 13.621], [3.035, 0.871, 13.196], [5.778, 3.784, 10.995], [5.131, 8.196, 5.993], [7.384, 7.263, 13.801], [7.151, 5.95, 8.14], [3.136, 3.356, 7.149], [5.656, 5.368, 13.07], [9.757, 3.975, 6.238], [9.314, 3.665, 12.133], [4.71, 3.02, 7.121], [4.158, 1.711, 10.9], [2.041, 4.25, 9.342], [0.182, 9.459, 6.2], [2.316, 7.725, 5.902], [6.136, 0.165, 7.869], [9.752, 8.157, 5.862], [8.655, 4.036, 7.426], [6.038, 0.501, 6.309], [3.666, 9.115, 12.097], [9.465, 2.635, 5.432], [2.069, 4.364, 10.957], [4.958, 1.707, 6.183], [1.26, 6.576, 5.483], [10.224, 6.617, 6.047], [4.615, 8.503, 10.944], [5.582, 10.338, 13.424], [5.444, 2.419, 10.184], [7.515, 2.347, 13.656], [5.891, 5.716, 7.151], [1.317, 1.88, 8.451], [0.708, 3.971, 6.955], [6.607, 10.453, 9.396], [4.794, 4.393, 12.137], [0.189, 0.71, 8.609], [9.818, 6.382, 7.619], [4.925, 7.529, 14.254], [0.458, 9.828, 7.776], [9.933, 0.17, 5.484], [6.675, 1.383, 10.168], [9.016, 1.282, 6.2], [1.984, 2.903, 11.694], [6.062, 6.858, 5.977], [10.257, 0.384, 10.132], [9.345, 1.273, 7.821], [4.539, 5.926, 8.043], [3.703, 7.676, 9.886], [2.402, 7.455, 7.512], [9.076, 6.266, 12.171], [9.585, 5.311, 5.309], [4.007, 10.084, 13.362], [3.476, 5.063, 11.423], [4.741, 8.423, 7.564], [5.706, 7.552, 11.697], [8.74, 6.371, 13.73], [5.104, 2.772, 8.665], [5.949, 6.942, 13.152], [5.697, 9.625, 5.486], [1.774, 3.389, 8.02], [0.774, 5.218, 11.333], [5.662, 4.224, 6.551], [4.216, 3.191, 13.057], [3.788, 7.325, 8.319], [8.621, 10.222, 11.9], [4.378, 4.577, 24.354], [7.878, 9.829, 24.372], [6.128, 1.912, 23.258], [7.878, 0.797, 22.98], [2.537, 7.599, 21.098], [7.962, 9.848, 18.626], [6.13, 8.535, 24.742], [4.379, 3.324, 22.77], [7.882, 8.578, 22.787], [4.533, 2.434, 19.042], [5.663, 8.882, 16.293], [6.126, 5.724, 24.787], [6.125, 0.478, 24.794], [4.059, 10.13, 18.595], [7.727, 7.306, 19.341], [3.64, 6.088, 17.914], [4.249, 8.765, 20.526], [6.075, 6.072, 19.58], [6.012, 9.858, 20.226], [4.378, 0.796, 22.972], [9.312, 6.07, 19.455], [0.712, 3.057, 20.647], [4.378, 9.831, 24.369], [0.878, 0.798, 22.973], [0.878, 4.578, 24.36], [7.849, 3.356, 20.69], [4.38, 8.576, 22.786], [2.948, 1.161, 19.181], [7.876, 4.576, 24.358], [8.452, 3.438, 16.582], [2.628, 0.481, 24.79], [9.845, 1.377, 17.01], [6.181, 2.212, 21.191], [7.751, 4.782, 19.076], [2.63, 7.167, 23.267], [9.624, 3.285, 24.733], [9.769, 4.506, 20.635], [0.828, 1.391, 19.456], [6.003, 10.07, 17.952], [0.935, 8.865, 20.744], [9.631, 8.537, 24.743], [7.725, 8.893, 20.591], [3.974, 5.194, 19.789], [0.384, 9.071, 18.66], [7.879, 6.052, 22.974], [9.627, 1.915, 23.262], [4.711, 7.573, 18.957], [9.63, 7.168, 23.268], [2.63, 5.725, 24.787], [2.557, 10.103, 20.609], [9.522, 2.041, 21.134], [6.228, 4.695, 21.019], [2.698, 2.421, 21.011], [2.629, 3.285, 24.725], [0.873, 3.325, 22.776], [9.629, 0.48, 24.794], [2.628, 1.914, 23.256], [7.878, 3.325, 22.772], [5.498, 5.266, 17.702], [9.628, 5.725, 24.788], [0.88, 6.05, 22.974], [9.85, 7.317, 20.967], [0.878, 8.575, 22.786], [9.391, 0.727, 19.056], [0.878, 9.832, 24.368], [6.129, 7.167, 23.266], [6.127, 3.283, 24.727], [4.563, 3.501, 20.723], [9.539, 9.925, 20.707], [6.022, 7.48, 21.186], [4.379, 6.05, 22.969], [2.628, 8.537, 24.74], [6.541, 3.178, 17.586], [9.891, 8.397, 10.567], [10.037, 6.823, 17.746], [9.843, 7.142, 14.644], [3.607, 9.448, 14.874], [8.074, 9.773, 9.498], [1.284, 4.0, 18.874], [9.822, 2.569, 14.68], [1.732, 3.534, 17.467], [7.641, 0.203, 13.726], [10.307, 8.666, 14.806], [1.892, 7.231, 18.172], [0.629, 7.905, 17.668], [9.695, 2.67, 16.23], [8.509, 4.865, 14.287], [4.479, 8.328, 15.494], [7.976, 2.138, 19.065], [0.66, 8.491, 16.246], [0.445, 3.62, 16.564], [3.67, 7.366, 16.311], [9.247, 9.702, 10.603], [2.304, 2.136, 17.436], [2.684, 4.567, 16.911], [6.2, 1.168, 16.98], [0.785, 9.112, 13.826], [9.065, 9.5, 15.079]]}, "structure_after_r2SCAN": {"cell_angstrom": [10.5, 10.5, 30.0], "elements": "Si O O O O O Si Si Si O O Si O O O O Si O Si O O Si Si O O O Si O O Si O O Si Si O Si O Si O O Si Si Si O O O O O Si O O O O O O O O O Si O O O Si O Si O Si O O O Si O Hf Hf Hf O O O O O O O O O O O O Hf Hf Hf O O Hf Hf Hf O Hf Hf O Hf Hf O O O O O Hf O O O Hf Hf O Hf O O O Hf O Hf O O O O O O O O Hf O O O O O O Hf Hf Hf O Hf O O O O Y O O O O O O O P Y P O P P O P O O O O P O O O O O", "tags": "11100010111010010101100000010100011110001100100101010010101101101001010122221122211221111112112221212121112211112111221221111222221221212221112211111111111111111111111111", "positions_angstrom": [[9.654, 5.234, 11.296], [9.032, 5.132, 9.818], [5.465, 9.515, 10.14], [1.648, 9.165, 5.584], [3.771, 7.743, 5.206], [7.476, 1.032, 5.847], [3.114, 2.212, 12.159], [8.667, 5.42, 8.26], [8.513, 3.563, 13.513], [2.763, 0.958, 13.073], [5.69, 3.791, 11.022], [5.131, 8.196, 5.993], [7.147, 7.347, 13.79], [7.151, 5.95, 8.14], [3.136, 3.356, 7.149], [5.488, 5.38, 13.155], [9.757, 3.975, 6.238], [9.377, 3.857, 12.17], [4.71, 3.02, 7.121], [4.0, 1.787, 10.852], [1.992, 4.315, 9.31], [0.182, 9.459, 6.2], [2.316, 7.725, 5.902], [6.136, 0.165, 7.869], [9.752, 8.157, 5.862], [8.655, 4.036, 7.426], [6.038, 0.501, 6.309], [3.44, 9.229, 11.938], [9.465, 2.635, 5.432], [1.997, 4.508, 10.912], [4.958, 1.707, 6.183], [1.26, 6.576, 5.483], [10.224, 6.617, 6.047], [4.477, 8.53, 10.924], [5.293, 10.437, 13.365], [5.356, 2.429, 10.198], [7.312, 2.568, 13.272], [5.891, 5.716, 7.151], [1.317, 1.88, 8.451], [0.708, 3.971, 6.955], [6.56, 10.433, 9.396], [4.694, 4.416, 12.146], [0.189, 0.71, 8.609], [9.818, 6.382, 7.619], [4.692, 7.497, 14.435], [0.458, 9.828, 7.776], [9.933, 0.17, 5.484], [6.548, 1.33, 10.261], [9.016, 1.282, 6.2], [1.832, 3.053, 11.644], [6.062, 6.858, 5.977], [10.234, 0.361, 10.121], [9.345, 1.273, 7.821], [4.539, 5.926, 8.043], [3.625, 7.661, 9.872], [2.402, 7.455, 7.512], [8.97, 6.428, 12.146], [9.585, 5.311, 5.309], [3.728, 10.174, 13.22], [3.422, 5.136, 11.407], [4.741, 8.423, 7.564], [5.425, 7.577, 11.822], [8.542, 6.544, 13.68], [5.104, 2.772, 8.665], [5.689, 6.97, 13.263], [5.697, 9.625, 5.486], [1.774, 3.389, 8.02], [0.757, 5.445, 11.294], [5.662, 4.224, 6.551], [4.06, 3.217, 13.034], [3.788, 7.325, 8.319], [8.568, 10.111, 11.812], [3.422, 5.038, 24.348], [6.922, 10.291, 24.366], [5.172, 2.374, 23.251], [6.922, 1.259, 22.973], [1.579, 8.022, 21.099], [7.026, 10.271, 18.677], [5.173, 8.996, 24.735], [3.423, 3.785, 22.763], [6.926, 9.04, 22.78], [3.558, 2.826, 19.049], [4.956, 9.066, 16.412], [5.17, 6.185, 24.78], [5.168, 0.94, 24.787], [3.099, 10.49, 18.626], [6.806, 7.725, 19.306], [2.737, 6.426, 17.866], [3.308, 9.146, 20.49], [5.167, 6.47, 19.528], [5.069, 10.243, 20.238], [3.422, 1.258, 22.966], [8.402, 6.511, 19.426], [-0.221, 3.486, 20.654], [3.421, 10.292, 24.363], [-0.079, 1.259, 22.966], [-0.078, 5.04, 24.353], [6.92, 3.795, 20.658], [3.424, 9.038, 22.779], [2.005, 1.558, 19.169], [6.92, 5.038, 24.351], [7.464, 3.498, 16.32], [1.672, 0.942, 24.784], [8.972, 1.623, 17.072], [5.246, 2.648, 21.177], [6.865, 5.206, 19.023], [1.673, 7.628, 23.26], [8.668, 3.746, 24.726], [8.846, 4.947, 20.61], [-0.114, 1.814, 19.486], [5.056, 10.385, 17.987], [0.008, 9.338, 20.758], [8.675, 8.998, 24.736], [6.806, 9.285, 20.588], [3.064, 5.603, 19.763], [-0.474, 9.481, 18.678], [6.922, 6.514, 22.968], [8.671, 2.377, 23.255], [3.798, 7.957, 18.91], [8.673, 7.629, 23.261], [1.674, 6.187, 24.781], [1.628, 10.533, 20.64], [8.567, 2.485, 21.134], [5.305, 5.109, 20.971], [1.758, 2.834, 21.028], [1.673, 3.746, 24.718], [-0.083, 3.786, 22.769], [8.673, 0.941, 24.788], [1.672, 2.375, 23.249], [6.921, 3.786, 22.766], [4.59, 5.584, 17.698], [8.672, 6.186, 24.781], [-0.077, 6.511, 22.967], [8.861, 7.758, 20.968], [-0.078, 9.037, 22.779], [8.447, 1.146, 19.086], [-0.078, 10.293, 24.362], [5.172, 7.629, 23.259], [5.171, 3.744, 24.72], [3.618, 3.914, 20.704], [8.614, 10.352, 20.732], [5.082, 7.882, 21.171], [3.423, 6.511, 22.962], [1.672, 8.999, 24.733], [5.629, 3.522, 17.506], [9.874, 8.354, 10.423], [9.222, 7.26, 17.745], [9.566, 7.408, 14.604], [3.212, 9.462, 14.636], [8.042, 9.785, 9.43], [0.466, 4.434, 18.948], [9.326, 2.714, 14.786], [0.758, 3.947, 17.508], [7.356, 0.42, 13.336], [9.859, 8.975, 14.731], [1.093, 7.667, 18.176], [-0.173, 8.334, 17.682], [8.83, 2.883, 16.242], [8.345, 5.033, 14.234], [3.971, 8.406, 15.45], [7.066, 2.585, 19.033], [-0.038, 8.952, 16.291], [-0.664, 3.999, 16.821], [2.981, 7.532, 16.176], [9.226, 9.653, 10.51], [1.334, 2.551, 17.433], [1.639, 4.988, 16.853], [5.158, 1.508, 17.073], [0.426, 9.452, 13.87], [8.549, 9.733, 14.838]]}, "notes_on_the_results": {"note": "This is one small cell. Its step scatters from cell to cell by 0.6 to 1.2 V, depending on the layer, so only the mean of many is a prediction. A state's shares are as the DFT code divides it among the atoms, and another division would give other shares. In 26 of the 114 cells in the mean, cutting 3 bonds or fewer would part the two films. The other 88 have a mean shift of −0.44 ± 0.13 V."}, "run_times": ["melt and quench of 2 cells with the learned potential PET-MAD, 64 runs (170 atoms): 2,610 to 5,539 s each on 4 vCPUs (AMD EPYC, Intel Xeon).", "r²SCAN relaxation, 128 runs (170 atoms): 126 to 662 s each on 16 vCPUs (AMD EPYC, Intel Xeon).", "HSE06 single point, 3 runs (170 atoms): 481 to 887 s each on 16 vCPUs (AMD EPYC, Intel Xeon)."]}